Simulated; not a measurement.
{"formula": "Pd7GaP2", "space_group": "I4/mmm", "property": "relaxed structure and formation energy", "method": {"name": "r²SCAN", "program": "dft", "known_error": "On compounds other than oxides and halides in our tests, it missed measured formation enthalpies by 0.06 eV per atom and volumes by 1.6% on average. Its competing phases and elements may have used any of our builds. Put on one zero, their energies agreed within 0.13 meV per atom in nine of ten, but about one magnetic run in fifty ended in another state."}, "notes": ["A learned potential took the relaxation's first steps, and DFT finished it. No distortion of lower symmetry was looked for, except any that an order of spins or orbitals brings, so the crystal may be unstable against one.", "The hull is built from a list of measured and predicted phases of these elements, in the same method. Most of those were relaxed by a learned potential and then loosely by DFT, which in a few left the potential's cell as it was.", "In our tests the cohesive energies of 22 transition metals missed by 0.4 eV per atom on average, and a compound carries its elements' errors in proportion.", "The states at the Fermi level are averaged over about 0.1 eV.", "A label such as Pd1 counts that element's sites, in the structure's order.", "Our list of phases has no other structure of this formula, so none was compared."], "structure": {"cell": {"a": 3.929, "c": 19.37}, "sites": [["Pd", "2a", 0, 0, 0], ["Pd", "4d", 0, 0.5, 0.25], ["Pd", "8g", 0, 0.5, 0.1023], ["Ga", "2b", 0, 0, 0.5], ["P", "4e", 0, 0, 0.171]], "relaxed_in": "r²SCAN", "before_relaxation": {"source": "a guess, made by putting other elements into a known structure and scaling its cell", "space_group": "I4/mmm", "cell": {"a": 3.921, "c": 19.336}, "sites": [["Pd", "2a", 0, 0, 0], ["Pd", "4d", 0, 0.5, 0.25], ["Pd", "8g", 0, 0.5, 0.1064], ["Ga", "2b", 0, 0, 0.5], ["P", "4e", 0, 0, 0.173]]}}, "values": {"formation_energy_eV_per_atom": -0.533, "energy_above_hull_meV_per_atom": 29, "cohesive_energy_eV_per_atom": 4.36, "band_gap_eV": 0.0, "states_at_fermi_level_per_eV_per_atom": 0.37, "unenhanced_sommerfeld_coefficient_mJ_per_K2_per_mol_of_atoms": 0.87, "density_g_per_cm3": 9.73, "volume_Å3_per_atom": 14.95, "magnetic_order": "none", "dimensions_of_bonding": 3, "is_polar": false, "nearest_neighbours_Å": {"Pd–P": 2.37, "Pd–Ga": 2.78}, "neighbours": {"Pd1": "4 Ga at 2.78 Å and 8 Pd at 2.79 Å [cuboctahedron]", "Pd2": "4 P at 2.49 Å and 6 Pd (4 at 2.78 and 2 at 2.86 Å) [PdP₄ tetrahedron, angles 104 to 112°]", "Pd3": "2 P at 2.37 Å (112° apart), 7 Pd (4 at 2.78, 2 at 2.79 and 1 at 2.86 Å) and 2 Ga at 2.79 Å", "Ga": "12 Pd (4 at 2.78 and 8 at 2.79 Å) [cuboctahedron]", "P": "8 Pd (4 at 2.37 and 4 at 2.49 Å) [PPd₈ cube]"}, "shortest_distances_of_other_pairs_Å": {"Ga–Ga": 3.93}, "lowest_mixture_of_other_formulas": [{"formula": "Pd5GaP", "space_group": "P4/mmm", "share_of_atoms": 0.7, "formation_energy_eV_per_atom": -0.585, "structure_is_from": "the Materials Project"}, {"formula": "Pd3P", "space_group": "Pnma", "share_of_atoms": 0.24, "formation_energy_eV_per_atom": -0.509, "structure_is_from": "the Materials Project"}, {"formula": "PdP2", "space_group": "C2/c", "share_of_atoms": 0.06, "formation_energy_eV_per_atom": -0.497, "structure_is_from": "the Materials Project"}], "energy_above_that_mixture_meV_per_atom": 29}, "notes_on_the_results": {"notes": ["Through its 4 P, Pd2 shares edges with 6 Pd, and corners with 16 Pd (Pd–P–Pd 104 to 176°). Through its 2 P, Pd3 shares an edge with 1 Pd, and corners with 12 Pd (Pd–P–Pd 72 to 176°). That count leaves out Ga.", "The formation energy is relative to fcc Pd (ferromagnetic in r²SCAN, unlike the real metal; the moments lower that metal by about 10 meV per Pd atom), α-Ga and black P (measured enthalpies usually start from red P or else from white P, which lies higher).", "No lower state came from starting with parallel or opposed spins."]}, "run_times": {"relaxation_and_ground_state": ["The learned potential PET-MAD, first guess at the structure, which DFT may not use (10 atoms): 13 s on 4 vCPUs (AMD EPYC).", "r²SCAN single point, 9 runs (10 atoms): from 10 s (243 k-points, light settings) to 22 s (243 k-points, spin-polarised, light settings) on 4 vCPUs (AMD EPYC), summing to 2.2 min.", "r²SCAN single point, 3 runs (20 atoms, spin-polarised, light settings): from 17 s (128 k-points) to 26 s (196 k-points) on 16 vCPUs (AMD EPYC), summing to 61 s.", "r²SCAN relaxation (10 atoms, 256 k-points, 5 steps): 21 s on 4 vCPUs (AMD EPYC).", "r²SCAN relaxation (10 atoms, 675 k-points, 5 steps): 12 s on 16 vCPUs (AMD EPYC).", "r²SCAN single point with band energies (10 atoms, 288 k-points, bands at 157 k-points): 13 s on 16 vCPUs (AMD EPYC).", "Together these used 34 vCPU-minutes."]}}